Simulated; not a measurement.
{"formula": "C13H8Co2MoO7", "space_group": "P-1", "property": "electric field gradients and quadrupole couplings", "method": {"name": "r²SCAN+rVV10", "program": "dft", "known_error": "In our tests on 74 crystals, 83 quadrupole couplings of various elements lay typically 10% from the measured ones, and within 25% four times in five, though small ones can be far off."}, "notes": ["The gradients are for atoms at rest. Vzz is the tensor's principal value of largest size. A coupling is the size of eQVzz/h, for the isotope's tabulated quadrupole moment Q (Stone, IAEA, INDC(NDS)-0833, 2021). A site's number counts its element's sites in the structure's order.", "Our tests had no ²H. Where water or a CH₃, NH₃ or NH₄ group turns, a measured coupling is an average, and can be far smaller."], "caution": "Some of these results are doubtful; see the notes after them.", "structure": {"cell": {"a": 9.149, "b": 9.423, "c": 9.841, "alpha": 111.17, "beta": 116.45, "gamma": 96.85}, "sites": [["Co", "2i", 0.0581, 0.0227, 0.3015], ["Co", "2i", 0.1859, 0.1986, 0.7767], ["Mo", "2i", 0.0914, 0.9033, 0.5244], ["H", "2i", 0.0156, 0.5406, 0.4077], ["H", "2i", 0.1664, 0.7286, 0.7492], ["H", "2i", 0.2028, 0.6687, 0.3066], ["H", "2i", 0.4336, 0.9754, 0.8503], ["H", "2i", 0.4534, 0.9402, 0.5776], ["H", "2i", 0.4702, 0.6133, 0.684], ["H", "2i", 0.403, 0.4758, 0.1944], ["H", "2i", 0.5365, 0.4525, 0.5895], ["C", "2i", 0.0973, 0.1835, 0.2602], ["C", "2i", 0.1273, 0.6492, 0.4882], ["C", "2i", 0.1644, 0.9131, 0.2135], ["C", "2i", 0.137, 0.3715, 0.8581], ["C", "2i", 0.1792, 0.1303, 0.5576], ["C", "2i", 0.1691, 0.0789, 0.8889], ["C", "2i", 0.2039, 0.7492, 0.6666], ["C", "2i", 0.224, 0.7178, 0.4338], ["C", "2i", 0.3428, 0.2439, 0.6072], ["C", "2i", 0.3467, 0.8797, 0.7211], ["C", "2i", 0.3596, 0.8598, 0.5777], ["C", "2i", 0.41, 0.2787, 0.9207], ["C", "2i", 0.4956, 0.5024, 0.6795], ["O", "2i", 0.121, 0.2869, 0.229], ["O", "2i", 0.1122, 0.4863, 0.9225], ["O", "2i", 0.2258, 0.8398, 0.1478], ["O", "2i", 0.2553, 0.0712, 0.0155], ["O", "2i", 0.335, 0.3916, 0.6259], ["O", "2i", 0.4434, 0.6711, 0.9843], ["O", "2i", 0.4742, 0.2111, 0.6337]], "relaxed_in": "r²SCAN+rVV10", "starting_structure": "a measured one from the Crystallography Open Database"}, "values": {"sites": {"Co1": {"Vzz_1e21_V_per_m2": -1.68, "asymmetry": 0.25, "Vzz_axis": "at 84° to its shortest bond (to C)", "isotope": "59Co", "quadrupole_coupling_size_MHz": 17.0, "highest_NQR_line_MHz": 3.63}, "Co2": {"Vzz_1e21_V_per_m2": -2.01, "asymmetry": 0.79, "Vzz_axis": "at 61° to its shortest bond (to C)", "isotope": "59Co", "quadrupole_coupling_size_MHz": 20.4, "highest_NQR_line_MHz": 4.08}, "Mo": {"Vzz_1e21_V_per_m2": 11.4, "asymmetry": 0.21, "isotope": "95Mo", "quadrupole_coupling_size_MHz": 6.06, "highest_NQR_line_MHz": 1.8}, "H1": {"Vzz_1e21_V_per_m2": 3.0, "asymmetry": 0.06, "isotope": "2H", "quadrupole_coupling_size_MHz": 0.207, "highest_NQR_line_MHz": 0.158}, "H2": {"Vzz_1e21_V_per_m2": 2.95, "asymmetry": 0.05, "isotope": "2H", "quadrupole_coupling_size_MHz": 0.204, "highest_NQR_line_MHz": 0.155}, "H3": {"Vzz_1e21_V_per_m2": 2.93, "asymmetry": 0.03, "isotope": "2H", "quadrupole_coupling_size_MHz": 0.202, "highest_NQR_line_MHz": 0.153}, "H4": {"Vzz_1e21_V_per_m2": 2.99, "asymmetry": 0.04, "isotope": "2H", "quadrupole_coupling_size_MHz": 0.206, "highest_NQR_line_MHz": 0.157}, "H5": {"Vzz_1e21_V_per_m2": 2.94, "asymmetry": 0.06, "isotope": "2H", "quadrupole_coupling_size_MHz": 0.203, "highest_NQR_line_MHz": 0.155}, "H6": {"Vzz_1e21_V_per_m2": 2.78, "asymmetry": 0.08, "isotope": "2H", "quadrupole_coupling_size_MHz": 0.192, "highest_NQR_line_MHz": 0.148}, "H7": {"Vzz_1e21_V_per_m2": 2.77, "asymmetry": 0.09, "isotope": "2H", "quadrupole_coupling_size_MHz": 0.192, "highest_NQR_line_MHz": 0.148}, "H8": {"Vzz_1e21_V_per_m2": 2.78, "asymmetry": 0.08, "isotope": "2H", "quadrupole_coupling_size_MHz": 0.192, "highest_NQR_line_MHz": 0.148}, "C1": {"Vzz_1e21_V_per_m2": -6.67, "asymmetry": 0.04}, "C2": {"Vzz_1e21_V_per_m2": 2.47, "asymmetry": 0.24}, "C3": {"Vzz_1e21_V_per_m2": -6.72, "asymmetry": 0.06}, "C4": {"Vzz_1e21_V_per_m2": -6.52, "asymmetry": 0.07}, "C5": {"Vzz_1e21_V_per_m2": -1.35, "asymmetry": 0.67}, "C6": {"Vzz_1e21_V_per_m2": -4.74, "asymmetry": 0.61}, "C7": {"Vzz_1e21_V_per_m2": 2.58, "asymmetry": 0.24}, "C8": {"Vzz_1e21_V_per_m2": 2.87, "asymmetry": 0.32}, "C9": {"Vzz_1e21_V_per_m2": -3.23, "asymmetry": 1.0}, "C10": {"Vzz_1e21_V_per_m2": 2.73, "asymmetry": 0.23}, "C11": {"Vzz_1e21_V_per_m2": 3.04, "asymmetry": 0.4}, "C12": {"Vzz_1e21_V_per_m2": -6.7, "asymmetry": 0.03}, "C13": {"Vzz_1e21_V_per_m2": 4.78, "asymmetry": 0.05}, "O1": {"Vzz_1e21_V_per_m2": -1.43, "asymmetry": 0.2, "isotope": "17O", "quadrupole_coupling_size_MHz": 0.887, "highest_NQR_line_MHz": 0.264}, "O2": {"Vzz_1e21_V_per_m2": -1.52, "asymmetry": 0.62, "isotope": "17O", "quadrupole_coupling_size_MHz": 0.939, "highest_NQR_line_MHz": 0.264}, "O3": {"Vzz_1e21_V_per_m2": -2.29, "asymmetry": 0.25, "isotope": "17O", "quadrupole_coupling_size_MHz": 1.42, "highest_NQR_line_MHz": 0.421}, "O4": {"Vzz_1e21_V_per_m2": -4.71, "asymmetry": 0.19, "isotope": "17O", "quadrupole_coupling_size_MHz": 2.92, "highest_NQR_line_MHz": 0.869}, "O5": {"Vzz_1e21_V_per_m2": 16.1, "asymmetry": 0.51, "isotope": "17O", "quadrupole_coupling_size_MHz": 9.96, "highest_NQR_line_MHz": 2.85}, "O6": {"Vzz_1e21_V_per_m2": -1.8, "asymmetry": 0.09, "isotope": "17O", "quadrupole_coupling_size_MHz": 1.11, "highest_NQR_line_MHz": 0.334}, "O7": {"Vzz_1e21_V_per_m2": -13.5, "asymmetry": 0.17, "isotope": "17O", "quadrupole_coupling_size_MHz": 8.38, "highest_NQR_line_MHz": 2.5}}}, "ground_state": {"method": "r²SCAN+rVV10", "program": "dft", "energy_above_hull_meV_per_atom": 343, "magnetic_order": "none"}, "notes_on_the_results": {"notes": ["By Löwdin's projections, Co1's d orbitals hold 7.77 electrons, and dxy + dx²−y² − (dxz + dyz)/2 − dz² is −0.20, with z along the axis of Vzz; Co2's d orbitals hold 7.77 electrons, and dxy + dx²−y² − (dxz + dyz)/2 − dz² is −0.14, with z along the axis of Vzz. These counts move charge from anions to cations, so they compare only between sites with like neighbours, and to about 0.03 electron. A positive imbalance makes Vzz more positive, but uneven p orbitals, which aren't counted, often outweigh it.", "Where the asymmetry is near 1, Vzz's sign and axis say little.", "The remaining notes are on the crystal's structure and ground state.", "Its volume ends 6% smaller than in the measured structure from which it began. The calculation leaves out thermal and zero-point expansion.", "In our tests on crystals of molecules, so narrow a gap in r²SCAN+rVV10 was typically 40 to 50% narrower than HSE06's."]}, "run_times": {"this_property": ["r²SCAN+rVV10 single point with electric field gradients (62 atoms, 4×4×4 k-mesh): 72 s on 16 vCPUs (Intel Xeon).", "r²SCAN+rVV10 single point (62 atoms, 4×4×4 k-mesh): 2.5 min on 16 vCPUs (Intel Xeon).", "Together these used 59 vCPU-minutes."]}}